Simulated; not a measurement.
{"formula": "FeO", "space_group": "C2/m", "property": "a first look at the mean thermal expansion and, from orthorhombic up, each axis's", "method": {"name": "quasi-harmonic phonons in a learned potential, starting from the crystal as relaxed in r²SCAN+U (U = 2.5 eV on Fe)", "program": "the learned potential PET-OMat", "settings": {"potential": "PET-OMat"}, "run_in": "PET-OMat", "by_quantity": ["Grüneisen parameter: PET-OMat, quasi-harmonic to first order, on a structure that the potential relaxed and DFT didn't, at 300 K", "heat capacity: PET-OMat, quasi-harmonic to first order, at constant pressure, on a structure that the potential relaxed and DFT didn't, at 300 K", "linear thermal expansion: PET-OMat, quasi-harmonic to first order, on a structure that the potential relaxed and DFT didn't, at 300 K; a mean over directions"], "in_general": "The potential, not DFT, relaxes the crystal, whose phonons are calculated with it pulled and pushed. Grüneisen's relation gives the expansion, at the volume of 0 K. A potential's phonons can change erratically with strain. Which axis expands most is often wrong. The potential gives the forces and stresses. Our own scripts relax the crystal and take its compliance and force constants by finite differences, phonopy interpolates those, and the scripts sum over the modes.", "caveats": ["This first-order formula was chosen here over the full quasi-harmonic one because it matched measured expansions better, and this crystal may have been among those compared.", "Real wüstite lacks some of its Fe. This is ideal FeO, starting from the slightly rhombohedral cell that was measured at 10 K."]}, "caution": "Some of these results are doubtful; see the notes after them.", "values": {"mean_linear_thermal_expansion_at_300_K_by_a_learned_potential_in_10⁻⁶/K": 9.9, "mean_linear_thermal_expansion_from_300_to_1000_K_by_a_learned_potential_in_10⁻⁶/K": null, "mean_Grüneisen_parameter_at_300_K_by_a_learned_potential": 0.98, "thermal_pressure_coefficient_at_300_K_by_a_learned_potential_in_MPa/K": 3.24, "Reuss_bulk_modulus_at_300_K_by_a_learned_potential_in_GPa": null, "heat_capacity_at_constant_pressure_at_300_K_by_a_learned_potential_in_J/(K·mol_of_atoms)": 21.7, "thermal_expansion_along_a_at_300_K_by_a_learned_potential_in_10⁻⁶/K": -13.5, "thermal_expansion_along_b_at_300_K_by_a_learned_potential_in_10⁻⁶/K": -13.5, "thermal_expansion_along_c_at_300_K_by_a_learned_potential_in_10⁻⁶/K": 56.7}, "structure": {"cell": {"a": 5.113, "b": 3.202, "c": 3.185, "beta": 127.23}, "sites": [["Fe", "2a", 0, 0, 0], ["O", "2d", 0, 0.5, 0.5]], "relaxed_in": "r²SCAN+U (U = 2.5 eV on Fe)", "starting_structure": "a measured one from the Crystallography Open Database"}, "notes_on_the_results": {"notes": ["Thermal expansion, quasi-harmonic to first order, in the learned potential PET-OMat, which learned PBE. The potential itself relaxed the crystal, to 10.73 Å³ per atom and space group I4/mmm, and every value here is for that structure, which DFT didn't relax. The phonons are on a dense mesh, with the crystal pulled and pushed a little. The axes are those of its cell in I4/mmm, with a = 3.21 and c = 4.17 Å. The values along them are very unsure: the length of our pulls alone can part two equivalent directions by 10 × 10⁻⁶/K, as it did when hcp Zr was treated as orthorhombic. It leaves out electrons, spins, defects, melting and other changes of phase, and any anharmonicity beyond the modes' shift with strain. PET-OMat learned the oxides and fluorides of Fe with a Hubbard U. PET-OMat takes no spins as input, and learned mostly from parallel ones.", "Structure as PET-OMat, and not DFT, relaxed it: {\"group\": \"I4/mmm\", \"cell\": {\"a\": 3.206, \"c\": 4.175}, \"sites\": [[\"Fe\", \"2a\", 0, 0, 0], [\"O\", \"2b\", 0, 0, 0.5]]} Neighbours: Fe has 6 O (2 at 2.09 and 4 at 2.27 Å) [FeO₆ octahedron]. O has 6 Fe (2 at 2.09 and 4 at 2.27 Å). The shortest Fe–Fe distance is 3.08 Å.", "At 300 K the mean linear coefficient is 9.9 × 10⁻⁶/K: −13.5 across c and 56.7 along c. The mean coefficient is 4.8 at 100 K, 8.7 at 200 K and 10.4 at 400 K. By 500 K its length along an axis has changed by over 1.7%, beyond which this first-order theory isn't trusted. At face value, and if the crystal stays solid, it gives an average of 10.8 from 300 to 1000 K, which isn't counted as a result. The modes and the stiffness are kept as at 0 K, so a real crystal's coefficient usually rises further when hot.", "At 300 K the coefficient is the mean Grüneisen parameter, 0.98, times the heat capacity, 3.31 J/(K cm³), over three times the bulk modulus, 108.7 GPa by Reuss's bound, all at the volume that zero-point motion gives at 0 K. The first two multiply to the thermal pressure coefficient, by which the pressure rises at fixed volume: 3.24 MPa/K.", "The lowest third of the modes, at 142 cm⁻¹ on average and with 91% of their kinetic energy on Fe, have a Grüneisen parameter of 1.01, and add 3.8 × 10⁻⁶/K to the mean coefficient. For the middle third (244 cm⁻¹ on average, 51% on O, which may mix unlike modes) those are 1.01 and 3.5, and for the highest (401 cm⁻¹, 90% on O) 0.89 and 2.6.", "If the cell were held, the thermal pressure would grow by 3.82 across c and 11.95 along c, in MPa/K. The compliances that turn that into strain, at the volume of 0 K, are S₁₁ + S₁₂ = 8.89, S₁₃ = −3.97 and S₃₃ = 7.28 per TPa.", "Zero-point motion changes the static crystal's volume by +0.64%, and warming to 300 K by a further +0.54%. The bulk modulus, 116.6 GPa in the static crystal, changes far more steeply with that than a crystal's usually does. So the 96.8 GPa that it comes to when warm isn't counted as a result, and the coefficients, which are divided by it, are less sure. The heat capacity at 300 K is 21.5 J/(K·mol of atoms) at constant volume, and 21.7 at constant pressure."], "on_the_method": {"caveats": ["The phonons are on a dense mesh, with the crystal pulled and pushed a little. The axes are those of its cell in I4/mmm, with a = 3.21 and c = 4.17 Å. The values along them are very unsure: the length of our pulls alone can part two equivalent directions by 10 × 10⁻⁶/K, as it did when hcp Zr was treated as orthorhombic. It leaves out electrons, spins, defects, melting and other changes of phase, and any anharmonicity beyond the modes' shift with strain."]}}, "run_times": {"this_calculation": ["The learned potential PET-OMat, relaxation (4 atoms): 8 s on 4 vCPUs (AMD EPYC).", "The learned potential PET-OMat, relaxation, and quasi-harmonic phonons in supercells (2-atom unit cell): 38 s on 4 vCPUs (AMD EPYC).", "Together these used 3.1 vCPU-minutes."]}}